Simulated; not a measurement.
{"formula": "RbMnPuCl6", "space_group": "P-31c", "property": "effective masses", "method": {"name": "r²SCAN+U+rVV10 without spin–orbit coupling or phonons, as the bare bands' conductivity masses, averaged over each edge's carriers at 300 K", "program": "The DFT code and BoltzTraP2 26.3.1"}, "notes": ["A carrier's mass is the harmonic mean over directions.", "The distance to the next band is the least at one k-point, among the states within 0.1 eV of the edge.", "The masses are averaged over magnetic domains.", "A density-of-states mass is that of one band with both spins which would hold as many carriers.", "The moments are held in their order, which a real crystal may have lost at 300 K. Another order, even of nearly the same energy, can halve or double a heavy mass.", "Values are capped at 50 mₑ. A heavier mass is only rough, and the interpolation's noise can make it far too light.", "The calculated cell is nearly 2 copies of a smaller one. That folds the bands, so the next band can be the same one, brought from another wavevector.", "These masses can depend strongly on the U, and with the same U two codes differed by a quarter in one of our tests. Real carriers in such a crystal may hop as small polarons, which are left out.", "In reality an actinide's 5f bands are much changed by spin–orbit coupling and by correlation, which are left out, so the figures for any edge that is made of them are only a rough guide.", "The remaining notes are on the crystal's structure and ground state.", "A partly filled 5f shell has several states in r²SCAN, and a calculation can end in one that is up to 0.1 eV per atom above the lowest, with another gap and another ranking of the magnetic orders.", "r²SCAN puts the filled 5f levels of plutonium too high and the empty ones too low, so the real gap may be much wider than r²SCAN's, as it was by 1.5 to 2 eV in our tests of three dioxides.", "With spin–orbit coupling a gap in r²SCAN+U+rVV10 is usually too narrow, so it needn't be nearer the real one than the gap without.", "r²SCAN+U+rVV10 can choose the wrong magnetic order, or give one to a crystal that really has none."], "caution": "Some of these results are doubtful; see the notes after them.", "structure": {"cell": {"a": 6.883, "c": 13.811}, "sites": [["Rb", "2b", 0, 0, 0], ["Mn", "2c", "1/3", "2/3", 0.25], ["Pu", "2d", "2/3", "1/3", 0.25], ["Cl", "12i", 0.0196, 0.382, 0.1421]], "relaxed_in": "r²SCAN+U+rVV10 (U = 1.7 eV on Mn)", "starting_structure": "a calculated one from the Alexandria database"}, "values": {"electron_mass_mₑ": "over 50", "electron_masses_by_direction_mₑ": {"in the ab plane": "over 50", "along c": "over 50"}, "electron_density_of_states_mass_mₑ": 12, "effective_density_of_conduction_states_at_300_K_per_cm3": 1e+21, "distance_to_the_next_conduction_band_of_its_spin_eV": 0.0, "distance_to_the_conduction_bottom_of_the_other_spin_eV": 1.67, "hole_mass_mₑ": "over 50", "hole_masses_by_direction_mₑ": {"in the ab plane": "over 50", "along c": "over 50"}, "hole_density_of_states_mass_mₑ": 15, "effective_density_of_valence_states_at_300_K_per_cm3": 1.5e+21, "distance_to_the_next_valence_band_of_its_spin_eV": 0.0, "distance_to_the_valence_top_of_the_other_spin_eV": 1.56}, "ground_state": {"method": "r²SCAN+U+rVV10", "program": "dft", "energy_above_hull_meV_per_atom": 53, "magnetic_order": "ferrimagnetic"}, "notes_on_the_results": {"notes": ["Electrons: 110 mₑ in the ab plane and 2800 along c, with a harmonic mean of 160. Their density-of-states mass, that of one band with both spins which would hold as many carriers as all their valleys do, is 11.7 mₑ. At the edge's own wavevector, the next band of its spin lies 0.01 eV higher. Among the states within 0.1 eV of the edge, that vertical distance falls to zero. The other spin's edge lies about 1.67 eV higher.", "Holes: 950 mₑ in the ab plane and 6500 along c, with a harmonic mean of 1300. Their density-of-states mass, that of one band with both spins which would hold as many carriers as all their valleys do, is 15.1 mₑ. Two bands of one spin meet at the edge, to within 5 meV. The other spin's edge lies about 1.56 eV lower.", "The gap of these bands, 1.05 eV, is well under HSE06's, 3.60, so their edges may be other states than the real ones, or have other shapes.", "The remaining notes are on the crystal's structure and ground state.", "The ground state's moments on plutonium are the spins alone, without the orbital moments that spin–orbit coupling brings. The real moments on plutonium, and their order, may be quite different, or they may vanish.", "A distortion to a lower symmetry strains the crystal by up to 0.3% and shifts atoms by up to 0.07 Å, which is averaged out in the structure that is given.", "The ground state's band edges weren't searched for again with spin–orbit coupling, so its gap with that may be too wide."], "on_the_method": {"known_error": "We have no test on magnets or on bands as narrow as its electrons' and holes', whose masses depend strongly on the functional and the U, and whose real carriers often hop as small polarons."}}, "run_times": {"this_property": ["r²SCAN+U+rVV10 single point with band energies, 6 runs (36 atoms, 32 k-points, spin-polarised): from 10 min (bands at 20 k-points) to 23 min (bands at 160 k-points) on 16 vCPUs (Intel Xeon), summing to 1.7 h.", "BoltzTraP2, band interpolation and Boltzmann transport (36 atoms, 20 bands, 20 irreducible k-points): 4 s on 4 vCPUs (AMD EPYC).", "Together these used 27 vCPU-hours."]}}